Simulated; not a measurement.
{"series": "The ions of Pt(OH)₂₋ₙ(acac)ₙ, in the gas", "what_changes": "the number of OH ligands that acac replaces, n", "about": "These values are gathered from the members' own records, and the series may have further members that aren't given here. A pair of members is compared in the methods that have both. The methods disagree on it if two put it in opposite orders, each by more than any stated margin, and it's otherwise too close to tell if one is within that margin. Signs are counted likewise. A percentage is null where the mean size is within the margin. Agreement between methods doesn't show that they're right.", "quantities": [{"quantity": "the vertical ionisation energy, in eV", "methods_and_checks": ["Single points in PySCF, in a triple-zeta basis with diffuse functions (quadruple zeta for CCSD(T)), on ωB97X-D3(BJ) structures, with a shared spin–orbit shift and, unless the value is vertical, zero-point energy. A member may never have been made. The check that follows covers only the members that are marked as within it. On 24 measured vertical ionisation energies of transition metals' compounds (d⁰ and d¹⁰ halides and oxides, metallocenes and two carbonyls), ωB97M-V is off by a mean of 0.22 eV (2.3%), which passes the limit of 5% that was set beforehand, as do its trends."], "members": [{"member": "Pt(OH)2", "note": "In ωB97M-V, Pt(OH)2⁺ at the neutral's structure is a mixture of spins (⟨S²⟩ is 1.04, against 0.75 for a pure doublet), and no energy is corrected for that. The singlet of Pt(OH)2 lies too close to its triplet to be sure of its spin.", "ωB97M-V": 9.74, "PBE0-D3(BJ)": 9.63, "r²SCAN-D4": 9.49, "B2GP-PLYP-D3(BJ)": 10.07, "CCSD(T)": 9.72}, {"member": "Pt(OH)(acac)", "ωB97M-V": 8.3, "PBE0-D3(BJ)": 8.06, "r²SCAN-D4": 7.84, "B2GP-PLYP-D3(BJ)": 8.29}, {"member": "Pt(acac)2", "ωB97M-V": 7.69, "PBE0-D3(BJ)": 7.35, "r²SCAN-D4": 7.1, "B2GP-PLYP-D3(BJ)": 7.5}], "agreement": {"margin": 0.05, "all methods": {"on_each_member's_sign": {"agree": 3, "disagree": 0}, "on_each_pair's_order": {"agree": 3, "disagree": 0}}, "PBE0-D3(BJ) against ωB97M-V": {"on_each_member's_sign": {"agree": 3, "disagree": 0}, "on_each_pair's_order": {"agree": 3, "disagree": 0}, "mean_difference": -0.23, "mean_absolute_difference_as_percent_of_the_mean_size": 2.7, "mean_absolute_difference_in_changes_between_members_as_percent_of_their_mean_size": 11.2}, "r²SCAN-D4 against ωB97M-V": {"on_each_member's_sign": {"agree": 3, "disagree": 0}, "on_each_pair's_order": {"agree": 3, "disagree": 0}, "mean_difference": -0.433, "mean_absolute_difference_as_percent_of_the_mean_size": 5.1, "mean_absolute_difference_in_changes_between_members_as_percent_of_their_mean_size": 16.6}, "B2GP-PLYP-D3(BJ) against ωB97M-V": {"on_each_member's_sign": {"agree": 3, "disagree": 0}, "on_each_pair's_order": {"agree": 3, "disagree": 0}, "mean_difference": 0.0433, "mean_absolute_difference_as_percent_of_the_mean_size": 2.1, "mean_absolute_difference_in_changes_between_members_as_percent_of_their_mean_size": 25.4}}}, {"quantity": "the adiabatic ionisation energy, in eV", "methods_and_checks": ["Single points in PySCF, in a triple-zeta basis with diffuse functions (quadruple zeta for CCSD(T)), on ωB97X-D3(BJ) structures, with a shared spin–orbit shift and, unless the value is vertical, zero-point energy. A member may never have been made. Each ion has the lowest form that any start reached. Other isomers weren't searched for, and may lie lower. The check that follows covers only the members that are marked as within it. On 23 measured adiabatic ionisation energies of transition metals' compounds (small oxides, carbonyls, Cp compounds and three monofluorides), ωB97M-V is off by a mean of 0.22 eV (2.9%), which passes the limit of 5% that was set beforehand, as do its trends."], "members": [{"member": "Pt(OH)2", "note": "The singlet of Pt(OH)2 lies too close to its triplet to be sure of its spin. The quartet of Pt(OH)2⁺ lies too close to its doublet to be sure of its spin.", "ωB97M-V": 9.65, "PBE0-D3(BJ)": 9.54, "r²SCAN-D4": 9.42, "B2GP-PLYP-D3(BJ)": 9.49, "CCSD(T)": 9.53}, {"member": "Pt(OH)(acac)", "ωB97M-V": 7.87, "PBE0-D3(BJ)": 7.65, "r²SCAN-D4": 7.5, "B2GP-PLYP-D3(BJ)": 7.79}, {"member": "Pt(acac)2", "ωB97M-V": 7.47, "PBE0-D3(BJ)": 7.15, "r²SCAN-D4": 6.93, "B2GP-PLYP-D3(BJ)": 7.32}], "agreement": {"margin": 0.05, "all methods": {"on_each_member's_sign": {"agree": 3, "disagree": 0}, "on_each_pair's_order": {"agree": 3, "disagree": 0}}, "PBE0-D3(BJ) against ωB97M-V": {"on_each_member's_sign": {"agree": 3, "disagree": 0}, "on_each_pair's_order": {"agree": 3, "disagree": 0}, "mean_difference": -0.217, "mean_absolute_difference_as_percent_of_the_mean_size": 2.6, "mean_absolute_difference_in_changes_between_members_as_percent_of_their_mean_size": 9.6}, "r²SCAN-D4 against ωB97M-V": {"on_each_member's_sign": {"agree": 3, "disagree": 0}, "on_each_pair's_order": {"agree": 3, "disagree": 0}, "mean_difference": -0.38, "mean_absolute_difference_as_percent_of_the_mean_size": 4.6, "mean_absolute_difference_in_changes_between_members_as_percent_of_their_mean_size": 14.2}, "B2GP-PLYP-D3(BJ) against ωB97M-V": {"on_each_member's_sign": {"agree": 3, "disagree": 0}, "on_each_pair's_order": {"agree": 3, "disagree": 0}, "mean_difference": -0.13, "mean_absolute_difference_as_percent_of_the_mean_size": 1.6, "mean_absolute_difference_in_changes_between_members_as_percent_of_their_mean_size": 3.7}}}, {"quantity": "the adiabatic electron affinity, in eV", "methods_and_checks": ["Single points in PySCF, in a triple-zeta basis with diffuse functions (quadruple zeta for CCSD(T)), on ωB97X-D3(BJ) structures, with a shared spin–orbit shift and, unless the value is vertical, zero-point energy. A member may never have been made. Each ion has the lowest form that any start reached. Other isomers weren't searched for, and may lie lower. The check that follows covers only the members that are marked as within it. On 36 measured adiabatic electron affinities of transition metals' compounds (mostly oxides and carbonyls, with only two halides), ωB97M-V is off by a mean of 0.20 eV (9.8%), which passes the limit of 12% that was set beforehand, as do its trends."], "members": [{"member": "Pt(OH)2", "note": "The singlet of Pt(OH)2 lies too close to its triplet to be sure of its spin.", "ωB97M-V": 2.44, "PBE0-D3(BJ)": 2.38, "r²SCAN-D4": 2.32, "B2GP-PLYP-D3(BJ)": 2.57, "CCSD(T)": 2.62}, {"member": "Pt(OH)(acac)", "ωB97M-V": 1.61, "PBE0-D3(BJ)": 1.51, "r²SCAN-D4": 1.52, "B2GP-PLYP-D3(BJ)": 1.61}, {"member": "Pt(acac)2", "ωB97M-V": 0.02, "PBE0-D3(BJ)": 0.16, "r²SCAN-D4": 0.36, "B2GP-PLYP-D3(BJ)": -0.02}], "agreement": {"margin": 0.05, "all methods": {"on_each_member's_sign": {"agree": 2, "disagree": 0, "too_close_to_tell": 1}, "on_each_pair's_order": {"agree": 3, "disagree": 0}}, "PBE0-D3(BJ) against ωB97M-V": {"on_each_member's_sign": {"agree": 2, "disagree": 0, "too_close_to_tell": 1}, "on_each_pair's_order": {"agree": 3, "disagree": 0}, "mean_difference": -0.00667, "mean_absolute_difference_as_percent_of_the_mean_size": 7.4, "mean_absolute_difference_in_changes_between_members_as_percent_of_their_mean_size": 9.9}, "r²SCAN-D4 against ωB97M-V": {"on_each_member's_sign": {"agree": 2, "disagree": 0, "too_close_to_tell": 1}, "on_each_pair's_order": {"agree": 3, "disagree": 0}, "mean_difference": 0.0433, "mean_absolute_difference_as_percent_of_the_mean_size": 13.5, "mean_absolute_difference_in_changes_between_members_as_percent_of_their_mean_size": 19.0}, "B2GP-PLYP-D3(BJ) against ωB97M-V": {"on_each_member's_sign": {"agree": 2, "disagree": 0, "too_close_to_tell": 1}, "on_each_pair's_order": {"agree": 3, "disagree": 0}, "mean_difference": 0.03, "mean_absolute_difference_as_percent_of_the_mean_size": 4.2, "mean_absolute_difference_in_changes_between_members_as_percent_of_their_mean_size": 7.0}}}, {"quantity": "the peak of the total cross section for ionisation by electrons, in Å²", "methods_and_checks": ["The binary-encounter-Bethe (BEB) model, on PySCF's Hartree–Fock orbitals with its threshold moved to DFT's ionisation energy, or on G₀W₀'s levels from ωB97X-D3(BJ). Both have core potentials beyond Ne. On 1 measured peak cross section of a transition metal's compound, BEB on Hartree–Fock's levels is off by 0.30 Å² (2.0%), but that is too few to judge."], "members": [{"member": "Pt(OH)2", "note": "The singlet of Pt(OH)2 lies too close to its triplet to be sure of its spin.", "BEB on Hartree–Fock's levels": 8.79, "BEB on G₀W₀'s levels": 10.8}, {"member": "Pt(OH)(acac)", "BEB on Hartree–Fock's levels": 21.1, "BEB on G₀W₀'s levels": 25.3}, {"member": "Pt(acac)2", "BEB on Hartree–Fock's levels": 33.3, "BEB on G₀W₀'s levels": 40.2}], "agreement": {"BEB on G₀W₀'s levels against BEB on Hartree–Fock's levels": {"on_each_member's_sign": {"agree": 3, "disagree": 0}, "on_each_pair's_order": {"agree": 3, "disagree": 0}, "mean_difference": 4.37, "mean_absolute_difference_as_percent_of_the_mean_size": 20.7, "mean_absolute_difference_in_changes_between_members_as_percent_of_their_mean_size": 20.0}}}, {"quantity": "the mean static electronic polarisability, in Å³", "methods_and_checks": ["ωB97M-V without its VV10 term, in PySCF, with all electrons in x2c-TZVPPall and diffuse functions. The polarisability is the electronic part alone, from the dipole in small static fields. The check that follows covers only the members that are marked as within it. On 16 measured polarisabilities (of hydrides, halides, three metallocenes and OsO4), ωB97M-V is off by a mean of 0.31 Å³ (3.6%), which passes the limit of 6% that was set beforehand, as do its trends."], "members": [{"member": "Pt(OH)2", "note": "The singlet of Pt(OH)2 lies too close to its triplet to be sure of its spin.", "ωB97M-V": 7.14}, {"member": "Pt(OH)(acac)", "ωB97M-V": 17.0}, {"member": "Pt(acac)2", "ωB97M-V": 27.2}]}]}